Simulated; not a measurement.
{"formula": "Mg3NbPt4", "space_group": "P4/mmm", "property": "plasma frequency and Fermi velocity", "method": {"name": "r²SCAN", "program": "The DFT code and BoltzTraP2 26.3.1", "known_error": "In our tests on 28 metals, its plasma frequencies missed the measured ones by 13% in the median and were mostly too high, most of all in the magnets Fe and FeSn, at 1.7 and 2.6 times the measured."}, "notes": ["BoltzTraP2 interpolated the bands from 1020 irreducible k-points. The sums over the Fermi surface are at 300 K, without spin–orbit coupling. The plasma frequency is Drude's, unscreened. All electrons are taken to have one mean free path λ, which isn't calculated. Correlations that make electrons heavier are left out."], "structure": {"cell": {"a": 2.915, "c": 14.735}, "sites": [["Mg", "1a", 0, 0, 0], ["Mg", "2g", 0, 0, 0.2425], ["Nb", "1b", 0, 0, 0.5], ["Pt", "2h", 0.5, 0.5, 0.1217], ["Pt", "2h", 0.5, 0.5, 0.3701]], "relaxed_in": "r²SCAN", "starting_structure": "a calculated one from the Alexandria database"}, "values": {"plasma_frequency_eV": 5.77, "rms_fermi_velocity_1e5_m_per_s": 7.5, "resistivity_times_mean_free_path_1e-16_ohm_m2": 12.1, "lowest_plasma_frequency_eV": 5.45, "highest_plasma_frequency_eV": 5.93, "resistivity_times_mean_free_path_along_best_axis_1e-16_ohm_m2": 11.8, "resistivity_times_mean_free_path_along_worst_axis_1e-16_ohm_m2": 12.7}, "ground_state": {"method": "r²SCAN", "program": "dft", "energy_above_hull_meV_per_atom": 15, "magnetic_order": "none"}, "notes_on_the_results": {"notes": ["The plasma frequency is 5.93 eV in the ab plane and 5.45 along c, with a root mean square of 5.77. On their own k-mesh, these sums have 0.36 states per eV and atom at the Fermi level.", "The resistivity times λ is 11.8 × 10⁻¹⁶ Ω m² in the ab plane and 12.7 along c, with a harmonic mean of 12.1."]}, "run_times": {"this_property": ["r²SCAN single point with band energies, 2 runs (8 atoms, 392 k-points): 16 s (bands at 77 k-points) and 21 s (bands at 162 k-points) on 4 vCPUs (AMD EPYC).", "r²SCAN single point with band energies, 5 runs (8 atoms, 392 k-points): from 11 s (bands at 320 k-points) to 17 s (bands at 1,020 k-points) on 16 vCPUs (AMD EPYC), summing to 67 s.", "BoltzTraP2, band interpolation and Boltzmann transport, 4 runs (8 atoms, 10 bands): from 11 s (162 irreducible k-points) to 24 s (1,020 irreducible k-points) on 4 vCPUs (AMD EPYC), summing to 67 s.", "Together these used 25 vCPU-minutes."]}}